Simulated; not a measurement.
{"property": "formation energy and charge levels of a defect in a 2D semiconductor or insulator", "host": "monolayer MoS₂ (2H) under 2% biaxial tension", "formula": "MoS2", "defect": "an adatom of Au", "symbol": "Au_ad", "series": ["Adatoms on monolayer MoS₂ under 2% biaxial tension, with what is put in changing", "Au_ad in monolayer MoS₂, with the biaxial strain changing"], "method": "Plane-wave PAW DFT in our DFT code, on a free-standing monolayer that repeats only in its plane, with no symmetry and no vibrations. r²SCAN+rVV10 made 96 rough relaxations in a cell of 48 sites at one k-point, from different sites, remade bonds, random moves and net spins, and from the lowest neutral shapes among 120 relaxations in the learned potential PET-MAD and in another. r²SCAN+rVV10 relaxed the lowest few at each charge in the main cell of 108 sites at Γ, and HSE06, which has no dispersion here, relaxed the lowest few of those, and each charge's shape at the next. r²SCAN+rVV10 also tried HSE06's lowest. rev-vdW-DF2 relaxed only r²SCAN+rVV10's lowest, or failing that HSE06's. Each of these three functionals has its own lattice, which is strained and held. Forces were brought under 0.025 eV/Å. The charges from −2 to +2 were tried. The screened hybrid is a single point on HSE06's structure. It is r²SCAN with a share of exact exchange that follows the sheet's calculated screening, from 6% at short range to 100% at long range. Spin–orbit coupling is only in the values that name it, which are single points with any moment along the normal. Each listed charge's lowest state in the main cell was tested by our DFT code's search for lower electronic states. A charged cell is corrected to a lone defect by our own form of the dielectric-slab correction (after Komsa and others, Phys. Rev. X 4, 031044), with r²SCAN+rVV10's static polarisabilities and the far atoms' potentials.", "lab_check_and_known_error": "This kind missed its lab check for levels, sites and ionisation energies, and passed it for the type of doping. The levels were measured by tunnelling in Mo and W dichalcogenides on substrates, while these sheets are free, and are themselves uncertain by 0.1 to 0.35 eV. With spin–orbit shifts added, HSE06's one-electron levels missed 21 measured depths by 0.30 eV on average (14% of the gap, against a mark of 10%), mostly by being shallower, and ordered 87% of clearly different pairs rightly. Its charge transition levels missed 12 by 0.29 eV (15%), the screened hybrid's by 0.27 (14%), and both ordered only 55% rightly. HSE06 had the measured type of doping in 24 of 26 cases, and the site, shape or spin in 10 of 14, some of them measured on thicker crystals, and two hosts' ionisation energies missed by 3% on average. Before doubtful measurements were set aside those were 25 of 29, 10 of 15 and, for three hosts, 6%. No formation energy was checked against a measurement. In r²SCAN+rVV10, and mostly in Mo and W dichalcogenides, a cell about twice as large moved formation energies and levels by 0.02 eV on average (under 1% of the mean energy or gap), though a shallow carrier's can move by 0.2. In that functional VASP repeated 49 formation energies to 0.02 eV on average (0.7% of their mean size), and 99 levels to under 0.01 eV (0.3% of the gap). In 59 cases from across this kind, a search with three times the starts found an HSE06 state that was over 0.1 eV lower (4% of a typical gap) at 10 of 195 charges, by up to 0.85 eV, though at none in a Mo or W dichalcogenide.", "definitions": "A defect counts as named while its guests stay near their sites and no other atom leaves its own by most of a bond. Other defects of the same atoms, such as swaps, weren't searched in full. Charge transition levels are thermodynamic, between the lowest shapes and spins found at each charge, and include the weakly screened energy of charging a sheet in vacuum. Of the band gaps, only the screened hybrid's and G₀W₀'s have that energy too, so a level just beyond another method's edge (a negative depth) can be inside a free sheet's gap. The screened hybrid's depths can be a few tenths of an eV too large, as its gap is mostly wider than G₀W₀'s and lacks spin–orbit coupling. A substrate or a dielectric would narrow the gap, and make donors and acceptors shallower. A carrier spreads over the cell if its mean weight on the outer half of the atoms is over 60% of that on all. A charge that is only such a carrier isn't counted, and a method that doesn't hold a charge has no value for its levels. A defect that is positive at mid-gap acts as a donor, and one that is negative as an acceptor, while a neutral one may still be a deep trap. There two charges are given where a level lies within 0.1 eV, and a neutral defect's spread carrier counts as given up. The screening length is 2π times the in-plane polarisability. One-electron levels are Kohn–Sham eigenvalues above that method's valence band, aligned by the far atoms with no charge correction. They're among the ten bands on either side of the last filled one, less those that spread over the cell. Without spin or spin–orbit coupling each holds two electrons. HSE06's solid reservoirs have r²SCAN+rVV10's cells, which are scaled to its own minimum unless they hold layers, chains or molecules. In a limit that is rich in one of the host's elements, the monolayer sets the other's, and no further compound is considered. A method in which the monolayer is unstable against its elements has no such limits. Heights count from the bent sheet, and nearest atoms are in Å from the defect's middle, with z along the normal. Moments are Hirshfeld's. A small v is a vacancy.", "notes": ["At the charge +2, r²SCAN+rVV10 didn't hold a further hole at the defect.", "At the charge -2, r²SCAN+rVV10 didn't hold a further electron at the defect."], "host_values": {"lattice_constants_Å": {"HSE06": [3.213], "r²SCAN+rVV10": [3.236], "rev-vdW-DF2": [3.233]}, "bonds_in_HSE06_Å": {"Mo–S": [2.4]}, "band_gap_eV": {"HSE06": 1.75, "screened hybrid": 2.24, "r²SCAN+rVV10": 1.29, "rev-vdW-DF2": 1.31, "r²SCAN+rVV10 with spin–orbit coupling": 1.29}, "valence_band_from_the_vacuum_eV": {"HSE06": -6.28, "screened hybrid": -6.51, "r²SCAN+rVV10": -6.02, "rev-vdW-DF2": -6.06, "r²SCAN+rVV10 with spin–orbit coupling": -6.01}, "static_screening_length_in_r²SCAN+rVV10_Å": 43.9, "formation_energy_eV_per_formula_unit": {"HSE06": -2.88, "r²SCAN+rVV10": -2.74, "rev-vdW-DF2": -2.64}}, "formation_energy_when_neutral_eV": {"from fcc Au": {"HSE06": 2.46, "r²SCAN+rVV10": 2.76, "rev-vdW-DF2": 2.45}}, "energy_released_as_the_free_neutral_atom_joins_the_sheet_eV": {"HSE06": 0.46, "r²SCAN+rVV10": 1.06, "rev-vdW-DF2": 0.92}, "charge_with_the_Fermi_level_at_mid_gap": {"HSE06": "0", "screened hybrid": "0", "r²SCAN+rVV10": "0", "rev-vdW-DF2": "0"}, "charges_stable_within_the_gap": {"HSE06": [1, 0], "screened hybrid": [1, 0]}, "charge_transition_levels": [{"transition": "(+1/0)", "from_the_vacuum_eV": {"HSE06": -5.61, "screened hybrid": -5.71, "r²SCAN+rVV10": -5.71, "rev-vdW-DF2": -5.78, "r²SCAN+rVV10 with spin–orbit coupling": -5.72}, "above_the_valence_band_eV": {"HSE06": 0.67, "screened hybrid": 0.8, "r²SCAN+rVV10": 0.31, "rev-vdW-DF2": 0.27, "r²SCAN+rVV10 with spin–orbit coupling": 0.29}, "below_the_conduction_band_eV": {"HSE06": 1.09, "screened hybrid": 1.44, "r²SCAN+rVV10": 0.98, "rev-vdW-DF2": 1.04, "r²SCAN+rVV10 with spin–orbit coupling": 1.0}}, {"transition": "(0/-1)", "caution": "Some of these results are doubtful; see the notes after them.", "from_the_vacuum_eV": {"HSE06": -4.15, "screened hybrid": -4.25, "r²SCAN+rVV10": -4.37, "rev-vdW-DF2": -4.59, "r²SCAN+rVV10 with spin–orbit coupling": -4.36}, "above_the_valence_band_eV": {"HSE06": 2.12, "screened hybrid": 2.26, "r²SCAN+rVV10": 1.64, "rev-vdW-DF2": 1.46, "r²SCAN+rVV10 with spin–orbit coupling": 1.65}, "below_the_conduction_band_eV": {"HSE06": -0.37, "screened hybrid": -0.02, "r²SCAN+rVV10": -0.35, "rev-vdW-DF2": -0.15, "r²SCAN+rVV10 with spin–orbit coupling": -0.36}, "notes_on_the_results": {"caution": ["At the charge -1 the carrier is lower when spread over the cell in HSE06, where a higher state that holds it is counted."]}}], "agreement_of_the_methods": "HSE06, r²SCAN+rVV10 and rev-vdW-DF2 agree on the sign of the formation energy from the elements, and span 0.31 eV, or 11% of the largest. HSE06, screened hybrid, r²SCAN+rVV10 and rev-vdW-DF2 agree on its charge at mid-gap. From the vacuum, the 4 functionals' (+1/0) levels span 0.17 eV, or 10% of HSE06's gap. From the vacuum, the 4 functionals' (0/-1) levels span 0.44 eV, or 25% of HSE06's gap.", "states": [{"charge": 1, "method": "HSE06", "net_spin_μB": 0, "structure": "One Au lies 2.19 Å beyond the sheet's outer plane of atoms, in line with a site of S along the normal, with 1 S at 2.25 Å.", "Bader_charges_e": ["Au +0.35"], "one_electron_levels_in_the_gap_eV": {"HSE06": ["1.13: empty, 59% on Au, 24% on S, 16% on Mo"], "r²SCAN+rVV10 with spin–orbit coupling": ["0.65 (×2): empty"]}, "charge_correction_eV": 0.91, "nearest_atoms": ["Au 0.00 0.00 3.72", "S 0.00 0.00 1.47", "S 1.61 2.80 1.54", "S 3.23 0.00 1.54", "S -1.62 2.80 1.54", "S 1.61 -2.80 1.54", "S -3.24 0.00 1.54", "S -1.62 -2.80 1.54"], "next_states_found": [{"higher_by_eV": {"HSE06": 0.09}, "net_spin_μB": 0, "structure": "One Au lies 1.89 Å beyond the sheet's outer plane of atoms, bridging two atoms, with 2 S at 2.48 and 2.50 Å."}]}, {"charge": 0, "method": "HSE06", "net_spin_μB": 1, "structure": "One Au lies 2.36 Å beyond the sheet's outer plane of atoms, in line with a site of S along the normal, with 1 S at 2.37 Å.", "largest_moments_μB": ["Au 0.66", "S 0.08"], "Bader_charges_e": ["Au -0.04"], "one_electron_levels_in_the_gap_eV": {"HSE06": ["1.12: up, filled, 61% on Au, 23% on S, 17% on Mo"], "r²SCAN+rVV10 with spin–orbit coupling": ["0.81: filled"]}, "nearest_atoms": ["Au 0.00 0.00 3.90", "S -0.02 -0.15 1.53", "S 1.59 2.63 1.54", "S -1.63 2.63 1.54", "S 3.20 -0.16 1.54", "S -3.24 -0.16 1.54"]}, {"charge": -1, "method": "HSE06", "net_spin_μB": 0, "structure": "One Au lies 2.13 Å beyond the sheet's outer plane of atoms, in a hollow, with 3 S at 2.78 Å.", "Bader_charges_e": ["Au -0.25"], "one_electron_levels_in_the_gap_eV": {"HSE06": ["1.53: filled, 43% on Au, 29% on Mo, 28% on S"], "r²SCAN+rVV10 with spin–orbit coupling": ["1.16 (×2): filled"]}, "charge_correction_eV": 0.82, "nearest_atoms": ["Au 0.00 0.00 3.68", "S 0.01 -1.83 1.59", "S -1.58 0.92 1.59", "S 1.60 0.92 1.59", "Mo -1.59 -0.91 0.04", "Mo 1.60 -0.91 0.04", "Mo 0.01 1.85 0.04"]}], "lowest_neutral_shapes_of_the_search": [{"method": "r²SCAN+rVV10, roughly, in the small cell", "above_the_lowest_eV": 0.0, "net_spin_μB": 1, "structure": "One Au lies 2.27 Å beyond the sheet's outer plane of atoms, in line with a site of S along the normal, with 1 S at 2.30 Å."}, {"method": "r²SCAN+rVV10, roughly, in the small cell", "above_the_lowest_eV": 0.0, "net_spin_μB": 1, "structure": "One Au lies 2.23 Å beyond the sheet's outer plane of atoms, leaning from its nearest atom, with 1 S at 2.31 Å."}, {"method": "r²SCAN+rVV10, roughly, in the small cell", "above_the_lowest_eV": 0.07, "net_spin_μB": 1, "structure": "One Au lies 1.98 Å beyond the sheet's outer plane of atoms, bridging two atoms, with 2 S at 2.59 Å."}, {"method": "r²SCAN+rVV10, roughly, in the small cell", "above_the_lowest_eV": 0.07, "net_spin_μB": 1, "structure": "One Au lies 1.96 Å beyond the sheet's outer plane of atoms, in a hollow, with 3 S at 2.64, 2.71 and 2.74 Å."}], "run_times": ["r²SCAN+rVV10 single point in our DFT code (48 atoms): 21 s on 4 vCPUs (Intel Xeon).", "r²SCAN+rVV10 rough relaxations of the search, up to eight in turn, in our DFT code, 18 runs (49 atoms): 29 to 4,288 s each on 4 vCPUs (AMD EPYC, Intel Xeon).", "relaxations with a learned potential, and not DFT (49 atoms): 7 s on one shared H100.", "relaxations with the learned potential PET-MAD, and not DFT (49 atoms): 75 s on 16 vCPUs (Intel Xeon).", "r²SCAN+rVV10 single point in our DFT code, 5 runs (108 to 109 atoms): 36 to 196 s each on 16 vCPUs (AMD EPYC 9755, Intel Xeon).", "r²SCAN+rVV10 relaxation in our DFT code, 12 runs (109 atoms): 50 to 922 s each on 16 vCPUs (AMD EPYC, AMD EPYC 9755, Intel Xeon).", "HSE06 single point in our DFT code (108 atoms): 9 s on one H200.", "HSE06 relaxation in our DFT code, 9 runs (109 atoms): 11 to 24 s each on one H100.", "HSE06 search for a lower electronic state in our DFT code, 4 runs (109 atoms): 37 to 78 s each on one H100.", "r²SCAN+rVV10 search for a lower electronic state in our DFT code, 5 runs (109 atoms): 190 to 613 s each on 16 vCPUs (AMD EPYC, AMD EPYC 9755, Intel Xeon).", "screened hybrid single point in our DFT code (108 atoms): 485 s on 16 vCPUs (AMD EPYC).", "screened hybrid single point with a search for a lower electronic state in our DFT code, 3 runs (109 atoms): 31 to 63 s each on one H100.", "rev-vdW-DF2 single point in our DFT code (108 atoms): 69 s on 16 vCPUs (Intel Xeon).", "rev-vdW-DF2 relaxation with a search for a lower electronic state in our DFT code, 3 runs (109 atoms): 59 to 401 s each on 16 vCPUs (AMD EPYC 9755, Intel Xeon).", "r²SCAN+rVV10 spin–orbit single point in our DFT code (108 atoms): 188 s on 32 vCPUs (Intel Xeon).", "r²SCAN+rVV10 spin–orbit single point with a search for a lower electronic state in our DFT code, 3 runs (109 atoms): 16 to 24 s each on one H100."]}